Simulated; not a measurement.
{"formula": "LaIrSb", "space_group": "I4_1md", "property": "optical response and colour of a metal", "method": {"name": "r²SCAN+rVV10", "program": "dft", "known_error": "In our tests on 21 metals, its reflectance near 633 nm missed the measured one by 4 percentage points in the median, but by 19 to 28 in copper, TiN and AuAl₂, and in an earlier test by 38 in VN."}, "notes": ["The spectrum is that of independent particles, without local fields or spin–orbit coupling. The free electrons' damping isn't calculated, but taken as 0.1 eV. The transitions between bands are smeared by 0.1 eV, and their lifetimes, which would smooth peaks and dips, are left out.", "A reflectance is a flat surface's at normal incidence, and the colour is that of its mirror reflection in daylight. They and ε are means over polarisations. The film is free-standing and has that mean ε, and the sunlight is AM1.5G. The sphere is far smaller than the wavelength, and a value for a range is a mean over photon energy.", "r²SCAN+rVV10 misplaces the f levels of La, so the transitions from or to them are unreliable.", "The lowest plasmon is taken as the first energy at which ε₁ rises through zero with an ε₂ under 2, or under 5 if that zero is sharp. The strongest peak of energy loss can lie far higher. Over 8 eV ε₁ often grazes zero, so the plasmon can be many eV wide, and another zero could have counted. Its energy hasn't been tested against measurement."], "caution": "The crystal's structure or ground state is in some doubt; see the notes after the results.", "values": {"unscreened_plasma_energy_of_free_electrons_eV": 2.74, "least_unscreened_plasma_energy_over_polarisations_eV": 2.06, "polarisation_of_plasmon_and_onset": "across c", "lowest_plasmon_eV": 13.82, "interband_onset_eV": null, "reflectance_percent": {"450 nm": 40, "550 nm": 47, "633 nm": 51, "650 nm": 51}, "permittivity_at_633_nm": {"ε1": 2.3, "ε2": 19}, "interband_ε2": {"0.5 eV": 30, "0.75 eV": 24, "1 eV": 21, "1.25 eV": 27, "1.5 eV": 21, "2 eV": 18, "3 eV": 10, "5 eV": 8.2}, "colour_CIELAB": {"L*": 74, "a*": 1, "b*": 8, "C*": 8}, "sunlight_absorbed_by_an_opaque_piece_percent": 51, "daylight_through_a_10_nm_film_percent": 31, "width_of_hyperbolic_range_eV": 0.0, "absorption_of_a_small_sphere_in_water_um2_per_um3": {"400 to 700 nm": 17, "700 to 1350 nm": 5.1}, "mean_interband_ε2_from_800_to_2500_nm": 23}, "structure": {"cell": {"a": 4.266, "c": 16.421}, "sites": [["La", "4a", 0, 0, 0], ["Ir", "4a", 0, 0, 0.4331], ["Sb", "4a", 0, 0, 0.591]], "relaxed_in": "r²SCAN+rVV10", "starting_structure": "a calculated one from the Alexandria database"}, "ground_state": {"method": "r²SCAN+rVV10", "program": "dft", "energy_above_hull_meV_per_atom": 69, "magnetic_order": "none"}, "notes_on_the_results": {"notes": ["The free electrons' plasma energy is 2.74 eV (3.0 across c and 2.1 along c). The plasmon is given for light polarised across c, where the crystal conducts best. That polarisation's ε₁ first rises through zero at 0.67 eV, but with an ε₂ of 17 that is too damped to count as a plasmon. The lowest zero that is sharp, or has little loss, is the plasmon at 13.82 eV.", "Up to 8 eV, the mean ε₂ of the transitions between bands has local peaks of 34 at 0.4 eV and 26 at 1.3 eV. For light polarised across c, the ε₂ of the transitions between bands is already over 1 at 0.3 eV, the lowest energy that is looked at, so no onset is given. A clear window, in which it stays under 1 just above the plasmon, is looked for only where the plasmon lies under 5 eV.", "At 633 nm, by axis, ε is 3.8 + 21i across c and −0.86 + 14i along c. Depending on the polarisation, it reflects 52% across c and 49% along c, a contrast of 2 points by the unrounded values.", "The absorption of a small sphere of it in water has no strong, clear peak between 0.5 and 5 eV, but rises to 53 μm² per μm³ by 5 eV. The sphere's plasmon needs ε₁ near −3.5 and a small ε₂.", "From 4.57 eV to 5.30 eV, ε₁ is negative for one polarisation and positive for another, and that is the widest of several such stretches. But to count as hyperbolic it has to be larger in size than ε₂ in both, and no such range is 0.05 eV wide. Within that stretch it comes nearest at 5.04 eV, where ε is 1.2 + 8.3i across c and −1.6 + 8.0i along c.", "The remaining notes are on the crystal's structure and ground state.", "Another structure of this formula, one from the Materials Project in space group Pnma, lies 35 meV per atom below the crystal."]}, "run_times": {"this_property": ["r²SCAN+rVV10 single point with independent-particle optics (6 atoms, 400 k-points, 200-point k-mesh for the optics, 120 bands, k·p interpolation between the k-points): 90 s on 4 vCPUs (Intel Xeon)."]}}